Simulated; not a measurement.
{"formula": "Ta4Nb2Zn3C3", "space_group": "C2/c", "property": "orbital make-up of the electronic states", "method": {"name": "r²SCAN, with Löwdin's projections of the states", "program": "our DFT code", "known_error": "In our tests on 61 crystals, our DFT code and VASP agreed within 0.05 eV on a centre and 1 point on a share nine times in ten, but another choice of orbitals often changes a share by 10 to 60% of itself, and typically moves a centre by 0.1 eV, or by 0.3 for an early metal's d and 0.7 for a metal's p."}, "notes": ["Our DFT code projects the states on free atoms' orbitals, made orthogonal by Löwdin's method, and our own script averages over energy, so counts and shares are approximate.", "A shell's centre is the mean energy of the middle 80% of its filled states, over all its element's atoms, and its marks are the means around their 10% and 90% points. Its count includes its share of the bonds, so a formally empty shell has one too.", "In our tests against measurement (in arXiv:1505.05245 and arXiv:2007.11150), r²SCAN put the d states of Zn and Cd 1.6 to 3.2 eV too high.", "Energies are from the Fermi level, and states are counted down to −17 eV. A shell may have gaps between its marks, so its centre is a mean and needn't be a level. Weight in a distant band can pull a mark far out, and the centre too.", "Densities of states are of both spins, and are converged to about 5%, except beside narrow peaks and in dips. Those at the Fermi level are averaged over about 0.1 eV, so beside a steep edge they take in its tail.", "The rest of the states lies in shells that aren't named, such as most elements' outer s, or in no orbital, as between the atoms. Most metals' empty p shells aren't projected on, so their neighbours' counts and shares take in part of that weight.", "These states are calculated without spin–orbit coupling, which would split Ta 5d."], "structure": {"cell": {"a": 9.342, "b": 5.392, "c": 14.005, "beta": 102.82}, "sites": [["Ta", "8f", 0.1121, 0.0859, 0.0873], ["Ta", "8f", 0.2222, 0.0823, 0.4127], ["Nb", "8f", 0.0514, 0.4175, 0.9072], ["Zn", "4e", 0, 0.9525, 0.25], ["Zn", "8f", 0.1849, 0.3987, 0.2506], ["C", "4c", 0.25, 0.25, 0], ["C", "8f", 0.0836, 0.2496, 0.5]], "relaxed_in": "r²SCAN", "starting_structure": "a calculated one from the Open Quantum Materials Database"}, "values": {"filled_shells": {"Ta 5d": {"electrons_per_atom": 4.0, "centre_eV": -3.21, "lower_mark_eV": -8.1, "upper_mark_eV": -0.7}, "Nb 4d": {"electrons_per_atom": 4.2, "centre_eV": -2.95, "lower_mark_eV": -7.6, "upper_mark_eV": -0.6}, "Zn 3d": {"electrons_per_atom": 9.9, "centre_eV": -7.0, "lower_mark_eV": -7.3, "upper_mark_eV": -6.7}, "C 2p": {"electrons_per_atom": 3.3, "centre_eV": -4.95, "lower_mark_eV": -6.7, "upper_mark_eV": -3.1}}, "states_at_the_fermi_level_per_eV_per_atom": 0.25, "mean_states_per_eV_per_atom_in_ranges_from_the_fermi_level": {"−1.5 to 0 eV": 0.52, "−0.3 to 0 eV": 0.3, "0 to 0.3 eV": 0.27, "0 to 1.5 eV": 0.4}, "shares_at_the_fermi_level_percent": {"Ta 5d": 53, "Nb 4d": 34, "C 2p": 3, "Zn 3d": 1, "the rest": 9}, "states_at_the_fermi_level_per_eV_per_atom_of_its_element": {"Ta 5d": 0.39, "Nb 4d": 0.51, "Zn 3d": 0.009, "C 2p": 0.028}}, "ground_state": {"method": "r²SCAN", "program": "our DFT code", "energy_above_hull_meV_per_atom": 90, "magnetic_order": "none"}, "notes_on_the_results": {"notes": ["Within 1.5 eV of the Fermi level the density of states, per eV and atom and averaged over about 0.1 eV, is highest (0.88) at the lower end of that range. Within 1.5 eV of the Fermi level it is lowest (0.24) at −0.05 eV."]}, "run_times": {"this_property": ["Our DFT code, r²SCAN single point with density of states (24 atoms, 192 k-points, 1,125-point k-mesh for the density of states): 63 s on 16 vCPUs (AMD EPYC)."]}}